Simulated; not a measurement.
{"formula": "Sr5CaAl2O8F2", "space_group": "Fmm2", "property": "point defect", "of": {"defect": "Ca on Sr's site", "site": ["Sr", "8d", 0.1678, 0, 0.3359]}, "method": {"name": "r²SCAN supercell at one k-point, searched from several starting structures in PBEsol, corrected for its size, and set against HSE06's band edges", "program": "VASP 6.6.1, with our DFT code for the band edges and the permittivity, and pydefect 0.10.1 for the correction"}, "notes": ["F₂ and O₂ are taken as no richer than at 1000 K and 1 bar, and all else is at 0 K.", "An electron that might trap itself beside it wasn't sought. Only the nearest neighbours are listed, so longer bonds may be left out. HSE06 often makes so wide a gap too narrow, by a few tenths of an eV or, in the widest, by over 2 eV, so levels may lie further from one edge or both than is given, and one just inside the true gap may be missed. The edges' error also passes into the formation energies of charged states, and of those with a shallow or localised carrier.", "The remaining notes are on the crystal's structure and ground state.", "The gap in r²SCAN is typically 20 to 30% too narrow, by our tests."], "caution": "Some of these results are doubtful; see the notes after them.", "structure": {"cell": {"a": 9.514, "b": 11.077, "c": 9.41}, "sites": [["Sr", "4a", 0, 0, 0], ["Sr", "8b", 0.25, 0.25, 0.0903], ["Sr", "8d", 0.1678, 0, 0.3359], ["Ca", "4a", 0, 0, 0.6623], ["Al", "8c", 0, 0.2497, 0.3366], ["O", "8c", 0, 0.1471, 0.4831], ["O", "8c", 0, 0.1466, 0.1934], ["O", "16e", 0.1418, 0.1473, 0.8327], ["F", "8d", 0.2441, 0, 0.5872]], "relaxed_in": "r²SCAN", "starting_structure": "a calculated one from the Materials Project"}, "values": {"host_band_gap_eV": 5.99, "stable_charges": [0], "transition_levels": [], "formation_energy_with_fermi_level_at_valence_band_top_eV": {"0": 0.07}, "formation_energy_with_fermi_level_in_mid_gap_eV": 0.07, "growth_for_these_energies": {"favours_the_defect": "most", "chemical_potentials_from_elements_at_0_K_eV": {"Ca": -0.82, "Sr": -0.44}, "in_equilibrium_with": ["the phases into which the crystal would decompose, in its place", "solid CaO from the Materials Project", "solid SrF₂ from the Materials Project", "solid Sr₂Al₃O₆F (structure by analogy)", "solid Sr₃AlO₄F from the Materials Project"]}}, "ground_state": {"method": "r²SCAN", "program": "our DFT code", "energy_above_hull_meV_per_atom": 9, "magnetic_order": "none"}, "notes_on_the_results": {"notes": ["Charges from +2 to −2 were calculated, in a supercell of 72 atoms whose images lie 9.5 Å apart. There, at one mean-value k-point, away from Γ, VASP relaxed 19 defect structures with PBEsol, and then, with r²SCAN, the best at each charge that the defect held. A relaxation stops, often at its first step in the second functional, once it is predicted to gain under 4 meV more in the first or 8 meV in the second, and that gain is counted. One that runs out of steps may have up to 50 meV left. The size correction (after Kumagai and Oba) uses a static permittivity of 16.1 to 17.1 by axis. Of three sites it is on the one that is lowest at a charge of 0, by 0.06 and 0.72 eV in PBEsol. Its other charges were started only there, and on another site its levels may differ.", "Aligned by the mean electrostatic potential, HSE06's valence-band top lies 0.77 eV below r²SCAN's, and its conduction-band bottom 0.08 eV above r²SCAN's, whose gap is 5.14 eV with the supercell's settings. Unless it is said below, a deep level stays put while those edges move, so its depth changes by that edge's shift.", "At a charge of 0, it has 6 O at 2.35 to 2.65 Å and 2 F at 2.41 Å, where Sr had 6 O at 2.44 to 2.67 Å and 2 F at 2.48 Å. At a charge of +1 the defect has the localised hole. 60% of its orbital is on one O, with 33% in all on two more O nearby. The first O's bond to Al, of 1.78 Å, lengthens by 0.02 Å, its 2 bonds to Ca, of 2.33 to 2.64 Å, lengthen by 0.17 Å, and its 3 bonds to Sr, of 2.67 to 2.91 Å, lengthen by between 0.01 and 0.10 Å. Farther out, one O at 2.69 Å moves most, by 0.24 Å inwards.", "These energies put the crystal 9 meV per atom above its competing phases of other formulas, which is within the functional's error, so it is taken as level with them, which narrows the chemical potentials' range or fixes them.", "The following capture's numbers are only for information, and aren't settled, since the energy of one of its two charges isn't. At a charge of +1 the defect can capture an electron from the conduction-band bottom, which frees 5.15 eV. The atoms then move, by 2.7 amu^½ Å in mass-weighted distance, and give 1.31 eV to phonons, so the emission peaks at 3.84 eV. Of that relaxation, 0.47 eV is the correction for the cell's size, mostly for the ions' polarisation beyond it. The motion and its forces are only those within the cell. By the forces that set off that motion, the phonons' mean energy is 53 meV, and so the Huang–Rhys factor is 25. That makes the band 0.62 eV wide at half its height in the cold, and 0.71 eV at 300 K. The two states' parabolas cross 2.8 eV up, which is the classical barrier to capture without light. Any error in HSE06's gap passes into these energies.", "A hole traps itself beside it by 0.84 eV, and in the perfect crystal by 0.77 eV, so the defect hardly binds it, and the energy and levels at a charge of +1 aren't counted.", "These numbers aren't settled, and are only for information. With the Fermi level at the valence-band top, the formation energy came out at 1.18 eV at a charge of +2 and −0.78 eV at +1. A localised carrier's energy is from an orbital of the distorted cell without it, and moves with its band edge from r²SCAN to HSE06. Counted from the valence-band top, the runs put the level (+1/0) at 0.84 eV."], "on_the_method": {"known_error": "This sort of defect wasn't checked systematically, but donors' levels deeper than 0.1 eV were 0.4 eV from measured ones on average, and anion vacancies' 0.6 eV; formation energies were 0.5 eV off for Schottky and Frenkel pairs, nearly all in halides, and a like calculation of neutral oxygen vacancies was 0.8 eV off."}}, "run_times": {"this_property": ["Our DFT code, r²SCAN single point (18 atoms, 36 k-points): 14 s on 4 vCPUs (Intel Xeon).", "Our DFT code, HSE06 single point with band energies (18 atoms, 3×3×3 k-mesh, bands at 2 k-points): 69 s on 16 vCPUs (Intel Xeon).", "Our DFT code, r²SCAN single point with band energies (18 atoms, 75 k-points, bands at 4 k-points): 16 s on 4 vCPUs (Intel Xeon).", "Our DFT code, r²SCAN DFPT Γ-point phonons, permittivity and Born charges with their ground state (18 atoms, 36 k-points, further k-points of its own for the field's response): 35 s on 16 vCPUs (AMD EPYC).", "pydefect, finite-size charge corrections, 22 runs: 2 to 6 s each on 4 vCPUs (AMD EPYC), summing to 66 s.", "Its runs, timed or not, include those on the perfect crystal, and any on an element, but not those behind its hull of competing phases."]}}